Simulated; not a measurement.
{"formula": "YBiO4", "space_group": "P2_1/c", "property": "band gap", "method": {"name": "HSE06, without phonons or spin–orbit coupling, but for the values that name the coupling", "program": "dft", "known_error": "In our tests on 150 semiconductors to which it gave 1 to 4 eV, HSE06 missed the measured gap by 0.3 eV on average, and was up to about 1 eV too narrow in ionic ones."}, "notes": ["HSE06's band edges were sought on its k-mesh, at points where the ground state's bands lie at or near their edges, and where its own levels pointed to a narrower gap. So a place that symmetry doesn't fix is usually taken from those bands, and is only rough.", "The change that spin–orbit coupling makes to the gap is from HSE06 made self-consistent with it.", "Coordinates of k are in the reciprocal axes of the conventional cell."], "structure": {"cell": {"a": 7.716, "b": 5.446, "c": 7.712, "beta": 96.36}, "sites": [["Y", "4e", 0.1343, 0.2315, 0.3858], ["Bi", "4e", 0.3389, 0.7275, 0.1795], ["O", "4e", 0.1085, 0.5074, 0.1663], ["O", "4e", 0.1623, 0.0037, 0.112], ["O", "4e", 0.3296, 0.5941, 0.9249], ["O", "4e", 0.419, 0.0986, 0.8215]], "relaxed_in": "r²SCAN", "starting_structure": "a calculated one from the Alexandria database"}, "values": {"band_gap_eV": 2.26, "gap_type": "indirect", "valence_top_at": "near k = (0.33, 0, 0.33)", "conduction_bottom_at": "Γ", "least_direct_gap_eV": 2.33, "least_direct_gap_at": "Γ", "band_gap_with_spin_orbit_eV": 2.3, "least_direct_gap_with_spin_orbit_eV": 2.36}, "ground_state": {"method": "r²SCAN", "program": "dft", "energy_above_hull_meV_per_atom": 0, "band_gap_eV": 1.39, "band_gap_with_spin_orbit_eV": 1.41, "magnetic_order": "none"}, "run_times": {"this_property": ["HSE06 single point with band energies, 2 runs (24 atoms): 25 s (18 k-points, bands at 2 k-points) and 69 s (54 k-points, bands at 7 k-points) on 16 vCPUs (AMD EPYC).", "HSE06+SOC single point with band energies (24 atoms, 18 k-points, bands at 2 k-points): 2.5 min on 32 vCPUs (AMD EPYC).", "Together these used 1.8 vCPU-hours."]}}